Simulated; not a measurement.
{"formula": "Y5Rh4Ir", "space_group": "P4/mmm", "property": "surface energy and work function", "of": {"face": "(1 1 0)", "termination": "Y5Rh4Ir, with Y5Rh4Ir at 2.42 Å beneath it as cut"}, "method": {"name": "r²SCAN on a slab", "program": "dft", "known_error": "In our r²SCAN tests, work functions were 0.2 eV too low on average and up to 0.7 (37 faces of 16 crystals), and five elements' mean surface energies within 21% of measurement; compounds' are untested."}, "notes": ["The surface stress is rough: in our test on one face of a metal, it went from 0.8 to 1.9 N/m with the mesh and the thickness.", "The slab is bare and stoichiometric. A learned potential (PET-OMat) chose its cut and starting positions, from which r²SCAN relaxed it. A reconstruction may have been missed, and no other thickness was tried.", "The values leave out spin–orbit coupling."], "caution": "Some of these results are doubtful; see the notes after them.", "structure": {"cell": {"a": 3.422, "c": 17.025}, "sites": [["Y", "1a", 0, 0, 0], ["Y", "2g", 0, 0, 0.1999], ["Y", "2g", 0, 0, 0.4004], ["Rh", "2h", 0.5, 0.5, 0.0999], ["Rh", "2h", 0.5, 0.5, 0.2989], ["Ir", "1d", 0.5, 0.5, 0.5]], "relaxed_in": "r²SCAN", "starting_structure": "a calculated one from the Alexandria database", "slab": {"atoms": 50, "thickness_A": 12.1, "surface_cell": {"a": 4.84, "b": 17.02, "gamma": 90.0}}}, "values": {"surface_energy_J_per_m2": 1.43, "work_function_eV": 3.61, "tensile_surface_stress_averaged_over_directions_N_per_m": 2.5, "outer_atoms_move_out_from_slab_middle_A": {"Y": 0.06, "Rh": -0.21, "Ir": -0.18}}, "ground_state": {"method": "r²SCAN", "program": "dft", "energy_above_hull_meV_per_atom": 7, "magnetic_order": "ferromagnetic", "kind_of_order_is_decided_in_this_method": false}, "notes_on_the_results": {"notes": ["The slab loses the crystal's weak moments, of up to 0.21 μB, so its energy is counted from the crystal without them. A run can lose moments even where they would lower its energy, so a slab with moments may be lower.", "The cut breaks 19.4 Y–Rh (2.95 to 2.97 Å), 12.1 Y–Y (3.42 Å), 9.7 Rh–Rh (3.42 Å), 4.9 Y–Ir (2.95 Å) and 2.4 Ir–Ir (3.42 Å) bonds per nm², for the two new faces together.", "The remaining notes are on the crystal's structure and ground state.", "The magnetic order is undecided, since the lowest states are too close to rank with confidence. DFT often gives a metal weak moments that the real one lacks, so this one's may not be real."]}, "run_times": {"this_property": ["The learned potential PET-OMat, first guess at the structure, which DFT may not use (10 atoms): 16 s on 4 vCPUs (Intel Xeon).", "The learned potential PET-OMat, screening and relaxations of candidate slabs, 3 runs (at most 96 atoms): from 23 s (1 face) to 1.9 min (15 faces) on 16 vCPUs (Intel Xeon), summing to 3.0 min.", "r²SCAN relaxation in a fixed cell, 7 runs (spin-polarised, cell with vacuum): from 24 s (10 atoms, 121 k-points, 3 steps) to 6.4 min (40 atoms, 33 k-points, 5 steps) on 16 vCPUs (Intel Xeon), summing to 13 min.", "r²SCAN single point, 12 runs: from 28 s (10 atoms, 1,024 k-points, spin-polarised) to 5.7 min (40 atoms, 64 k-points, spin-polarised, cell with vacuum) on 16 vCPUs (Intel Xeon), summing to 19 min.", "Together these used 9.2 vCPU-hours.", "These runs were for 6 cuts of its faces together."]}}